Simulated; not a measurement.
{"formula": "MgSe2O5", "space_group": "Pbcn", "property": "Seebeck coefficient against doping and temperature", "of": {"carriers": "holes"}, "method": {"name": "Boltzmann equation at a constant relaxation time, on r²SCAN's bands with spin–orbit coupling", "program": "The DFT code and BoltzTraP2 26.3.1", "known_error": "In our only tests with gaps over 1 eV in r²SCAN, on three oxides and TiCoSb, whose gaps reach 2.2 eV, it fell short of all 14 measured coefficients, typically by a third. Our checks add no k-points between the lines that a note describes, so a value can occasionally be off by several times what they show, above all where many bands cross near an edge, as in a supercell."}, "notes": ["Each mass is that of one parabolic band with as many holes and the same conductivity or Seebeck coefficient.", "The values without an axis are for grains of all orientations side by side.", "While one sign of carrier conducts, the coefficient depends on how the relaxation time changes with energy, and not on its length. The second set of values has scattering in proportion to the density of states, which in doped crystals missed measurements by more, nearly always falling short, and sometimes had the wrong sign.", "The highest power factor is sought among the dopings of 10¹⁷ to 10²¹ per cm³ that give the coefficient the carriers' own sign, and leave the Fermi level within 0.5 eV of the gap.", "Doping only moves the Fermi level in the static crystal's bands, which is crude at 10²¹ per cm³. Phonon drag and polarons are left out, and whether the crystal can be so doped or so heated isn't calculated.", "The remaining notes are on the crystal's structure and ground state.", "The gap in r²SCAN is typically 20 to 30% too narrow, by our tests."], "values": {"net_doping_per_cm3": [1e+18, 1e+19, 1e+20, 1e+21], "seebeck_coefficient_microvolt_per_K": {"300 K": [566, 369, 182, 54], "600 K": [657, 459, 264, 96], "900 K": [706, 508, 311, 128]}, "seebeck_coefficient_with_scattering_by_density_of_states_microvolt_per_K": {"300 K": [516, 319, 137, 20], "600 K": [602, 404, 212, 52], "900 K": [652, 453, 258, 81]}, "seebeck_coefficient_by_axis_microvolt_per_K": {"a": {"300 K": [572, 375, 191, 71], "600 K": [677, 479, 286, 115], "900 K": [729, 531, 334, 148]}, "b": {"300 K": [564, 367, 179, 43], "600 K": [644, 446, 251, 70], "900 K": [684, 485, 288, 96]}, "c": {"300 K": [566, 368, 182, 53], "600 K": [656, 458, 264, 98], "900 K": [706, 508, 312, 130]}}, "conductivity_over_relaxation_time_1e18_per_ohm_m_s": {"300 K": [0.021, 0.21, 2.1, 17], "600 K": [0.019, 0.19, 1.9, 16], "900 K": [0.017, 0.17, 1.7, 14]}, "conductivity_over_relaxation_time_by_axis_1e18_per_ohm_m_s": {"a": {"300 K": [0.0068, 0.068, 0.67, 7.1], "600 K": [0.0068, 0.068, 0.68, 6.9], "900 K": [0.0067, 0.067, 0.67, 6.4]}, "b": {"300 K": [0.011, 0.11, 1.1, 8.2], "600 K": [0.0097, 0.097, 0.94, 7.0], "900 K": [0.0079, 0.078, 0.76, 5.7]}, "c": {"300 K": [0.046, 0.46, 4.5, 37], "600 K": [0.041, 0.41, 4.0, 34], "900 K": [0.036, 0.36, 3.6, 31]}}, "fermi_level_below_the_valence_band_top_eV": {"300 K": [-0.11, -0.04, 0.03, 0.18], "600 K": [-0.27, -0.15, -0.02, 0.17], "900 K": [-0.46, -0.28, -0.09, 0.14]}, "conductivity_mass_in_electron_masses": {"300 K": [1.3, 1.3, 1.3, 1.6], "600 K": [1.5, 1.5, 1.5, 1.8], "900 K": [1.7, 1.7, 1.7, 2.0]}, "seebeck_mass_in_electron_masses": {"300 K": [1.8, 1.8, 1.8, 1.8], "600 K": [1.8, 1.8, 1.8, 1.7], "900 K": [1.7, 1.7, 1.7, 1.6]}, "highest_power_factor_over_relaxation_time_1e10_W_per_m_K2_s": {"300 K": 7.3, "600 K": 18, "900 K": 25}, "doping_at_that_power_factor_per_cm3": {"300 K": 2e+20, "600 K": 4e+20, "900 K": 6e+20}, "seebeck_coefficient_at_that_power_factor_microvolt_per_K": {"300 K": 137, "600 K": 155, "900 K": 171}, "gap_of_these_bands_eV": 3.5}, "structure": {"cell": {"a": 6.825, "b": 10.39, "c": 6.044}, "sites": [["Mg", "4c", 0, 0.0601, 0.25], ["Se", "8d", 0.1329, 0.3456, 0.0304], ["O", "4c", 0, 0.4315, 0.25], ["O", "8d", 0.1576, 0.0679, 0.5477], ["O", "8d", 0.1912, 0.2086, 0.1572]], "relaxed_in": "r²SCAN", "starting_structure": "a calculated one from the Materials Project"}, "ground_state": {"method": "r²SCAN", "program": "dft", "energy_above_hull_meV_per_atom": 0, "magnetic_order": "none"}, "notes_on_the_results": {"notes": ["The bands have a gap of 3.50 eV, against a gap of 3.51 eV without spin–orbit coupling.", "Within 0.3 eV of their top, the valence bands have maxima at Γ (one valley).", "The sums count the calculated bands' states within 1.2 eV of the band edges, with BoltzTraP2's limit on the Fermi function's argument (fd._FD_XMAX) set to 60. For the second set, our script finds the mean squared velocity at each energy in bins of 0.005 meV, on up to eight randomly shifted k-meshes.", "BoltzTraP2 interpolated the bands from 226 k-points that symmetry leaves distinct, and misses further points near the edges by about 1 meV. The crystal's lattice planes lie up to 10.4 Å apart, so each k-point near a band edge was put on a line of 12 across the zone, at right angles to those planes. As a check, the sums were repeated with lines of half as many, and with a Fourier series that is smoother from one line to the next, each time with other random shifts. That changes the given tables of Seebeck coefficients and conductivities by 4% or less, with a coefficient's size taken as at least 86 μV/K and at most 500."]}, "run_times": {"this_property": ["r²SCAN+SOC single point with band energies, 3 runs (32 atoms, 24 k-points): from 37 s (bands at 24 k-points) to 71 s (bands at 53 k-points) on 16 vCPUs (AMD EPYC), summing to 3.0 min.", "r²SCAN+SOC single point with band energies (32 atoms, 24 k-points, bands at 108 k-points): 1.7 min on 16 vCPUs (Intel Xeon).", "BoltzTraP2, band interpolation and Boltzmann transport, 3 runs (32 atoms, 14 bands): from 10 s (226 irreducible k-points) to 13 s (158 irreducible k-points) on 4 vCPUs (AMD EPYC), summing to 34 s.", "BoltzTraP2, band interpolation and search for valleys (32 atoms, 14 bands, 124 irreducible k-points): 3 s on 4 vCPUs (AMD EPYC).", "Together these used 78 vCPU-minutes."]}}